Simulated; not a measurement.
{"formula": "LiCdScF6", "space_group": "P-31c", "property": "band gap", "method": {"name": "HSE06, without phonons or spin–orbit coupling, but for the values that name the coupling", "program": "dft"}, "structure": {"cell": {"a": 5.216, "c": 9.595}, "sites": [["Li", "2c", "1/3", "2/3", 0.25], ["Cd", "2b", 0, 0, 0], ["Sc", "2d", "2/3", "1/3", 0.25], ["F", "12i", 0.0005, 0.3502, 0.6362]], "relaxed_in": "r²SCAN", "starting_structure": "a calculated one from the Alexandria database"}, "values": {"band_gap_eV": 7.71, "gap_type": "indirect", "valence_top_at": "M", "conduction_bottom_at": "Γ", "least_direct_gap_eV": 7.76, "least_direct_gap_at": "Γ", "band_gap_with_spin_orbit_eV": 7.7}, "ground_state": {"method": "r²SCAN", "program": "dft", "energy_above_hull_meV_per_atom": 21, "band_gap_eV": 6.28, "magnetic_order": "none"}, "notes_on_the_results": {"notes": ["The gap with spin–orbit coupling is HSE06's, less the 0.01 eV that the coupling takes from the gap in r²SCAN on this structure."], "on_the_method": {"known_error": "In our tests on 19 halides to which it gave over 6 eV, HSE06 was 2 eV narrower than the measured gap on average."}}, "run_times": {"this_property": ["HSE06 single point with band energies (18 atoms, 32 k-points, bands at 1 k-point): 30 s on 16 vCPUs (Intel Xeon).", "r²SCAN+SOC single point with band energies (18 atoms, 48 k-points, with a search for the band edges over many further k-points): 27 s on 16 vCPUs (Intel Xeon).", "Together these used 15 vCPU-minutes.", "Of these, the runs added for a study of the band edges with spin–orbit coupling (methods run: r²SCAN+SOC) used 7.2 vCPU-minutes.", "A calculation may also rest on runs that weren't added for it."]}}